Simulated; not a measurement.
{"formula": "MgSi23", "space_group": "Pm-3n", "property": "band gap", "method": {"name": "HSE06, without phonons or spin–orbit coupling, but for the values that name the coupling", "program": "dft"}, "notes": ["The change that spin–orbit coupling makes to the gap is from HSE06 made self-consistent with it."], "caution": "Some of these results are doubtful; see the notes after them.", "values": {"band_gap_eV": 0.14, "gap_type": "direct", "valence_top_at": "Γ", "conduction_bottom_at": "Γ", "least_direct_gap_eV": 0.14, "band_gap_with_spin_orbit_eV": 0.12, "least_direct_gap_with_spin_orbit_eV": 0.12}, "structure": {"cell": {"a": 10.193}, "sites": [["Mg", "2a", 0, 0, 0], ["Si", "6c", 0.25, 0, 0.5], ["Si", "16i", 0.183, 0.183, 0.183], ["Si", "24k", 0, 0.3079, 0.117]], "relaxed_in": "r²SCAN", "starting_structure": "a calculated one from the Alexandria database"}, "ground_state": {"method": "r²SCAN", "program": "dft", "energy_above_hull_meV_per_atom": 128, "band_gap_eV": 0.0, "magnetic_order": "none"}, "notes_on_the_results": {"notes": ["In so narrow a gap the coupling may have inverted the bands, which this calculation doesn't check.", "The remaining notes are on the crystal's structure and ground state.", "The ground state's bands, in r²SCAN, touch or overlap only slightly, and that functional can close a real gap."], "on_the_method": {"known_error": "In our tests on 27 semiconductors to which it gave under 1 eV, HSE06 missed the measured gap by 0.2 eV on average."}}, "run_times": {"this_property": ["HSE06 single point with band energies, 3 runs (48 atoms, 3×3×3 k-mesh): from 45 s (bands at 3 k-points) to 59 s (bands at 5 k-points) on 32 vCPUs (AMD EPYC), summing to 2.6 min.", "HSE06 single point with band energies, 4 runs (48 atoms, 4 k-points): from 22 s (bands at 2 k-points) to 36 s (bands at 4 k-points) on 16 vCPUs (AMD EPYC), summing to 1.8 min.", "r²SCAN+SOC single point with band energies (48 atoms, 32 k-points, with a search for the band edges over many further k-points): 50 s on 16 vCPUs (AMD EPYC).", "HSE06+SOC single point with band energies, 3 runs (48 atoms, 3×3×3 k-mesh): from 40 min (bands at 2 k-points) to 68 min (bands at 3 k-points) on 8 vCPUs (Intel Xeon), summing to 2.9 h.", "Together these used 25 vCPU-hours."]}}